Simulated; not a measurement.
{"material": "amorphous SiO₂/largely crystalline HfO₂ with an oxide layer of 50% Po and 50% Ta", "family": "dipole layers between amorphous silica and largely crystalline hafnia", "design": {"dopant": "Po", "codopant": "Ta", "share": 50}, "added_cations_1e14_per_cm2": {"Po": 3.63, "Ta": 3.63}, "method": "Learned potentials made this structure. NEP89 quenched the two films, and PET-MAD relaxed them, and then, with every mass set to 25 u, melted the middle of the stack at 5000 K, held it at 3200 K for 4.5 ps, cooled it to 1400 K in 9 ps and then to 100 K, and relaxed it. r²SCAN at 500 eV (PAW, Γ point, dipole correction) then relaxed it for up to 12 steps, towards 0.12 eV/Å. Atoms tagged 0 stayed where the potentials put them, and those tagged 2 moved as one body. The undoped stacks' and crystalline oxides' values were calculated beforehand in the DFT code, with the same PAW files. A threshold shift is the vacuum step of a blank, which is the same stack with a layer of HfO₂, less this stack's.", "check_against_measurements": "This method missed its check: for six elements, differences between mean shifts were 0.32 V off, where 0.25 was allowed and predicting no change gives 0.44. That supports a large change's direction, and not its size. The other quantities are unchecked. No measured shift was compared for Po.", "limits": "There is no silicon channel, gate metal or fixed charge, and the layer was put at the interface by hand. The potentials have no explicit long-range electrostatics. PET-MAD's energies favour large dipoles more than r²SCAN's do, so it probably exaggerates differences between layers. The slab's free faces can set its gap. The melt's height is fixed by an assumed volume for each oxide, which the added thickness mostly repeats.", "note": "This is one small glass. Its step scatters from glass to glass by 0.6 to 1.2 V, depending on the layer, so only the mean of many is a prediction. A state's shares are as the DFT code divides it among the atoms, and another division would give other shares.", "zero_of_the_shifts": "The blank only adds HfO₂ to HfO₂, which should shift nothing, yet its vacuum step lies 0.26 ± 0.05 V from that of the stack with no layer, for an unknown cause. So the zero of these shifts is unsure by about that much, and those from the blank were mostly more negative than the measured ones.", "threshold_shift_of_all_cells_V": {"mean": -0.796, "standard_error": 0.076, "cells": 125, "mean_from_the_stack_with_no_layer": -0.512}, "r2SCAN": {"vacuum_step_hafnia_less_silica_eV": -0.109, "slab_gap_eV": 2.232, "highest_filled_state_shares": {"O": 0.95, "Si": 0.0, "Hf": 0.05, "Ta": 0.0, "Po": 0.0}, "lowest_empty_state_shares": {"O": 0.47, "Si": 0.01, "Hf": 0.01, "Ta": 0.03, "Po": 0.48}, "threshold_shift_V": -1.157, "largest_force_left_eV_per_angstrom": 0.1, "dopants": {"Po": {"effective_coordination_number": 4.06, "oxygen_bond_angstrom": 2.105, "share_of_its_oxygens_on_Si": 0.47, "share_of_its_oxygens_on_Hf": 0.2}, "Ta": {"effective_coordination_number": 5.31, "oxygen_bond_angstrom": 1.958, "share_of_its_oxygens_on_Si": 0.33, "share_of_its_oxygens_on_Hf": 0.48}}, "Si_O_Si_bridges": 39, "oxygens_on_one_Si": 19, "O_O_bonds": 0}, "structure_from_the_learned_potentials": {"cell_angstrom": [10.5, 10.5, 30.0], "elements": "O O Si O O O O O O Si Si O Si Si Si O O O Si O O O Si O O O Si Si O O Si O O O Si O Si O O Si O O O O O Si O Si O Si Si O O Si Si Si O O O O O Si O O O O Si Si O O O O Hf O O Hf Hf O O Hf O O O Hf O O O O O O O O O Hf O O O Hf Hf O O Hf O Hf O O Hf O Hf O Hf O O O Hf O Hf Hf O O O O O Hf Hf O Hf Hf Hf Hf O O O O O O Hf O O O O Hf O O O O O O Ta Po O O O O Po O O Po O O O Ta O Ta O O O Ta Po O", "tags": "01111011100000101111101111100001011011100010001001100011011011101101010121122121111122211211222211222111122221212111122222112112111111221122222211111111111111111111111111", "positions_angstrom": [[4.499, 5.243, 8.209], [1.788, 2.492, 10.006], [3.865, 10.327, 17.166], [1.215, 2.137, 14.996], [8.955, 5.802, 14.391], [5.368, 9.921, 8.039], [5.029, 5.701, 18.339], [7.933, 9.878, 10.808], [2.791, 2.611, 12.365], [0.792, 3.009, 8.86], [7.914, 2.068, 6.585], [8.447, 5.785, 8.719], [2.76, 0.124, 5.845], [0.438, 2.083, 6.075], [7.837, 5.77, 10.213], [2.792, 8.955, 5.432], [0.699, 5.133, 15.827], [2.518, 5.16, 12.938], [3.582, 4.066, 12.365], [8.546, 4.634, 11.15], [10.261, 8.847, 11.33], [0.823, 3.657, 5.69], [3.67, 8.412, 11.019], [6.094, 1.101, 10.031], [8.332, 8.446, 13.04], [8.23, 1.996, 11.318], [1.468, 2.13, 11.571], [3.788, 9.513, 8.233], [1.086, 4.467, 8.141], [6.609, 2.054, 5.58], [2.963, 7.455, 6.262], [6.239, 5.556, 10.172], [4.731, 3.863, 5.955], [6.431, 0.66, 12.561], [4.646, 5.552, 9.839], [4.02, 1.155, 5.427], [2.519, 2.377, 15.916], [4.001, 7.945, 18.869], [5.515, 7.058, 16.472], [8.201, 5.135, 7.262], [9.337, 1.757, 5.832], [6.716, 5.608, 6.693], [9.106, 3.554, 16.314], [8.079, 3.522, 7.29], [2.84, 0.066, 7.464], [6.01, 0.874, 8.455], [3.943, 4.442, 10.798], [5.057, 2.26, 6.113], [9.622, 5.495, 6.492], [9.272, 3.183, 11.022], [7.204, 0.775, 11.162], [3.342, 8.028, 7.74], [1.396, 0.926, 5.385], [5.08, 5.308, 6.68], [0.977, 9.493, 12.189], [6.516, 6.25, 17.642], [7.493, 1.018, 7.776], [0.094, 2.946, 11.967], [0.178, 4.731, 18.602], [1.676, 6.366, 6.279], [3.997, 6.98, 10.33], [8.323, 4.679, 15.457], [9.806, 3.077, 9.506], [4.261, 6.503, 5.882], [3.522, 9.522, 9.837], [5.659, 7.55, 20.803], [0.707, 5.04, 6.629], [8.665, 8.593, 11.466], [0.707, 1.94, 7.657], [1.287, 0.528, 11.761], [5.08, 1.998, 7.726], [2.272, 8.528, 11.887], [9.071, 4.756, 23.076], [5.566, 4.935, 20.838], [5.712, 1.44, 14.869], [3.82, 2.169, 24.182], [7.32, 2.17, 24.184], [5.447, 10.14, 17.517], [5.569, 6.118, 24.557], [2.148, 8.94, 19.509], [2.146, 10.39, 20.991], [8.692, 7.707, 20.714], [7.574, 5.833, 16.398], [0.197, 1.016, 20.442], [0.316, 8.892, 22.8], [9.072, 3.313, 24.606], [3.819, 8.891, 22.797], [7.362, 2.509, 18.906], [8.198, 8.512, 15.612], [3.823, 6.17, 22.598], [5.564, 2.246, 20.614], [4.908, 3.91, 13.249], [7.314, 8.89, 22.799], [9.064, 10.004, 23.083], [7.317, 6.171, 22.598], [9.065, 0.87, 24.556], [2.549, 4.887, 20.7], [9.024, 8.9, 19.218], [5.567, 10.008, 23.086], [7.324, 3.641, 22.79], [2.068, 3.311, 24.6], [8.996, 3.689, 19.277], [7.365, 10.145, 19.18], [2.037, 3.848, 19.069], [8.806, 4.867, 20.891], [0.32, 6.172, 22.597], [5.572, 4.758, 23.075], [5.568, 0.873, 24.562], [0.316, 7.415, 24.186], [0.335, 9.785, 19.279], [3.818, 7.416, 24.186], [5.358, 10.297, 20.88], [9.064, 8.559, 24.611], [2.366, 7.597, 20.829], [5.68, 3.676, 19.038], [9.046, 10.307, 20.965], [7.382, 6.322, 20.537], [0.318, 2.168, 24.18], [2.067, 6.116, 24.553], [3.822, 3.64, 22.788], [2.068, 0.869, 24.553], [0.316, 0.921, 22.597], [5.996, 9.284, 14.656], [7.355, 1.184, 20.524], [7.314, 7.415, 24.187], [10.14, 2.0, 18.577], [10.379, 1.933, 16.513], [2.067, 10.003, 23.081], [5.693, 9.012, 19.396], [3.927, 6.383, 20.508], [3.353, 0.061, 18.745], [1.82, 2.301, 20.409], [0.895, 10.493, 16.526], [7.142, 4.004, 14.594], [3.825, 0.921, 22.599], [2.067, 8.558, 24.609], [3.711, 1.349, 20.477], [0.286, 7.627, 15.802], [7.315, 0.921, 22.6], [0.32, 3.641, 22.786], [5.565, 8.562, 24.615], [2.071, 4.755, 23.075], [9.068, 6.118, 24.555], [5.57, 3.315, 24.601], [9.671, 7.188, 18.218], [3.446, 1.037, 16.196], [7.012, 7.567, 18.557], [9.06, 9.828, 17.274], [3.657, 7.025, 17.054], [4.824, 10.408, 13.477], [2.934, 6.613, 15.352], [2.54, 5.544, 17.886], [8.18, 7.236, 10.773], [1.721, 2.72, 17.296], [7.276, 7.249, 14.34], [3.834, 2.881, 18.959], [3.518, 3.5, 15.388], [7.326, 10.419, 16.181], [3.446, 8.928, 16.492], [4.864, 8.796, 12.063], [7.369, 5.107, 18.736], [5.435, 3.252, 15.093], [5.762, 3.487, 16.913], [10.294, 9.47, 15.552], [0.612, 9.43, 13.773], [9.086, 2.312, 20.803], [1.726, 7.765, 17.879], [0.581, 6.317, 17.448], [1.258, 6.227, 14.224], [9.178, 0.652, 15.177]]}, "structure_after_r2SCAN": {"cell_angstrom": [10.5, 10.5, 30.0], "elements": "O O Si O O O O O O Si Si O Si Si Si O O O Si O O O Si O O O Si Si O O Si O O O Si O Si O O Si O O O O O Si O Si O Si Si O O Si Si Si O O O O O Si O O O O Si Si O O O O Hf O O Hf Hf O O Hf O O O Hf O O O O O O O O O Hf O O O Hf Hf O O Hf O Hf O O Hf O Hf O Hf O O O Hf O Hf Hf O O O O O Hf Hf O Hf Hf Hf Hf O O O O O O Hf O O O O Hf O O O O O O Ta Po O O O O Po O O Po O O O Ta O Ta O O O Ta Po O", "tags": "01111011100000101111101111100001011011100010001001100011011011101101010121122121111122211211222211222111122221212111122222112112111111221122222211111111111111111111111111", "positions_angstrom": [[4.499, 5.243, 8.209], [1.796, 2.512, 10.001], [3.941, 10.415, 17.074], [1.271, 2.206, 14.92], [9.002, 5.92, 14.301], [5.368, 9.921, 8.039], [5.086, 5.831, 18.257], [7.954, 9.901, 10.754], [2.835, 2.674, 12.345], [0.792, 3.009, 8.86], [7.914, 2.068, 6.585], [8.447, 5.785, 8.719], [2.76, 0.124, 5.845], [0.438, 2.083, 6.075], [7.861, 5.808, 10.217], [2.792, 8.955, 5.432], [0.788, 5.221, 15.752], [2.494, 5.228, 12.854], [3.592, 4.148, 12.336], [8.549, 4.657, 11.151], [10.304, 8.933, 11.302], [0.823, 3.657, 5.69], [3.691, 8.462, 11.021], [6.097, 1.115, 10.027], [8.357, 8.524, 13.005], [8.267, 2.013, 11.284], [1.502, 2.183, 11.579], [3.788, 9.513, 8.233], [1.086, 4.467, 8.141], [6.609, 2.054, 5.58], [2.963, 7.455, 6.262], [6.258, 5.645, 10.175], [4.731, 3.863, 5.955], [6.489, 0.707, 12.542], [4.667, 5.601, 9.829], [4.02, 1.155, 5.427], [2.576, 2.45, 15.834], [4.058, 8.062, 18.786], [5.605, 7.127, 16.369], [8.201, 5.135, 7.262], [9.337, 1.757, 5.832], [6.716, 5.608, 6.693], [9.166, 3.644, 16.192], [8.079, 3.522, 7.29], [2.84, 0.066, 7.464], [6.01, 0.874, 8.455], [3.965, 4.487, 10.765], [5.057, 2.26, 6.113], [9.622, 5.495, 6.492], [9.294, 3.216, 11.018], [7.238, 0.799, 11.13], [3.342, 8.028, 7.74], [1.396, 0.926, 5.385], [5.08, 5.308, 6.68], [1.014, 9.551, 12.187], [6.596, 6.358, 17.576], [7.493, 1.018, 7.776], [0.116, 2.988, 11.96], [0.242, 4.83, 18.515], [1.676, 6.366, 6.279], [4.024, 7.03, 10.333], [8.382, 4.79, 15.375], [9.813, 3.108, 9.499], [4.261, 6.503, 5.882], [3.508, 9.552, 9.829], [5.702, 7.68, 20.73], [0.707, 5.04, 6.629], [8.715, 8.645, 11.439], [0.707, 1.94, 7.657], [1.351, 0.581, 11.78], [5.08, 1.998, 7.726], [2.306, 8.575, 11.908], [9.103, 4.871, 23.015], [5.61, 5.056, 20.765], [5.792, 1.552, 14.825], [3.852, 2.284, 24.12], [7.352, 2.285, 24.122], [5.541, 10.259, 17.402], [5.601, 6.233, 24.495], [2.198, 9.07, 19.417], [2.201, 10.504, 20.904], [8.725, 7.832, 20.663], [7.686, 5.941, 16.35], [0.26, 1.127, 20.393], [0.348, 9.007, 22.739], [9.104, 3.428, 24.544], [3.851, 9.006, 22.736], [7.413, 2.644, 18.856], [8.218, 8.597, 15.563], [3.856, 6.285, 22.536], [5.619, 2.372, 20.574], [4.935, 4.037, 13.204], [7.346, 9.005, 22.737], [9.096, 10.119, 23.022], [7.35, 6.286, 22.536], [9.097, 0.985, 24.494], [2.619, 4.999, 20.592], [9.062, 9.027, 19.185], [5.599, 10.123, 23.025], [7.356, 3.756, 22.728], [2.101, 3.426, 24.538], [9.055, 3.811, 19.227], [7.394, 10.273, 19.139], [2.099, 3.932, 18.996], [8.844, 4.987, 20.82], [0.352, 6.287, 22.535], [5.604, 4.873, 23.013], [5.6, 0.988, 24.501], [0.348, 7.53, 24.125], [0.384, 9.891, 19.217], [3.85, 7.531, 24.125], [5.36, 10.414, 20.804], [9.096, 8.674, 24.549], [2.395, 7.718, 20.727], [5.728, 3.802, 19.017], [9.092, 10.437, 20.888], [7.425, 6.444, 20.491], [0.35, 2.283, 24.119], [2.099, 6.231, 24.491], [3.854, 3.755, 22.726], [2.1, 0.984, 24.492], [0.348, 1.036, 22.535], [6.038, 9.376, 14.588], [7.42, 1.316, 20.479], [7.346, 7.53, 24.126], [10.206, 2.118, 18.501], [10.439, 2.039, 16.445], [2.099, 10.118, 23.02], [5.734, 9.133, 19.338], [3.955, 6.516, 20.469], [3.445, 0.161, 18.648], [1.875, 2.418, 20.339], [0.947, 10.576, 16.486], [7.168, 4.174, 14.509], [3.858, 1.036, 22.538], [2.1, 8.674, 24.548], [3.778, 1.464, 20.434], [0.299, 7.706, 15.749], [7.347, 1.036, 22.538], [0.352, 3.756, 22.724], [5.597, 8.677, 24.554], [2.104, 4.87, 23.013], [9.1, 6.233, 24.493], [5.602, 3.43, 24.54], [9.764, 7.317, 18.188], [3.506, 1.104, 16.081], [7.067, 7.699, 18.467], [9.074, 9.941, 17.229], [3.743, 7.104, 17.003], [4.886, 10.488, 13.436], [3.044, 6.734, 15.243], [2.612, 5.646, 17.793], [8.268, 7.26, 10.771], [1.794, 2.795, 17.216], [7.344, 7.314, 14.305], [3.901, 2.988, 18.886], [3.568, 3.581, 15.311], [7.365, 10.5, 16.103], [3.547, 9.016, 16.402], [4.884, 8.892, 12.047], [7.417, 5.231, 18.673], [5.488, 3.367, 15.035], [5.82, 3.631, 16.84], [10.318, 9.56, 15.546], [0.64, 9.47, 13.758], [9.155, 2.433, 20.736], [1.806, 7.873, 17.774], [0.638, 6.434, 17.383], [1.363, 6.34, 14.196], [9.219, 0.742, 15.12]]}, "run_times": ["melt and quench of 2 cells with the learned potential PET-MAD, 64 runs (170 atoms): 2,126 to 9,686 s each on 4 vCPUs (AMD EPYC, Intel Xeon).", "r²SCAN relaxation, 126 runs (170 atoms): 477 to 2,727 s each on 16 vCPUs (AMD EPYC, Intel Xeon).", "HSE06 single point, 4 runs (170 atoms): 732 to 1,342 s each on 16 vCPUs (AMD EPYC, Intel Xeon)."]}